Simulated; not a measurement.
{"formula": "C15H13BrO5S", "space_group": "P-1", "property": "refractive index and optical absorption", "method": {"name": "r²SCAN+rVV10 by independent particles, moved to HSE06's gap, without excitons, local fields, phonons or spin–orbit coupling", "program": "dft", "known_error": "In our tests on three crystals of molecules or rare-gas atoms the refractive index was 6 to 9% too high, partly because their relaxed cells are denser than the measured ones."}, "notes": ["Local fields, which are strong in a molecule or a molecular ion, would lower the index most along its bonds, and can halve the birefringence, though they hardly changed a carbonate's.", "The onsets rest on HSE06's gap, which is too narrow in such crystals, and leave out excitons, which lower a real edge and so take back much of that error, or reverse it. In our two tests, that gap lay 0.3 and 0.4 eV above the measured edge of absorption.", "Coordinates of k are in the reciprocal axes of the conventional cell.", "The remaining notes are on the crystal's structure and ground state.", "In a crystal of molecules, the gap in r²SCAN+rVV10 was typically 35 to 45% narrower than by G₀W₀ in our tests."], "values": {"refractive_index_at_long_wavelengths": 1.79, "electronic_permittivity": 3.21, "refractive_index_at_589_nm": 1.85, "refractive_index_at_589_nm_by_polarisation": {"at 24° from a": 1.62, "at 20° from b": 1.93, "at 36° from c": 1.97}, "birefringence_at_long_wavelengths": 0.306, "birefringence_at_589_nm": 0.348, "abbe_number": 19, "onset_of_direct_absorption_at_1_per_μm_eV": 3.8, "onset_above_band_gap_eV": 0.39, "onset_of_direct_absorption_at_10_per_μm_eV": 3.86, "direct_absorption_at_589_nm_per_μm": 0, "efficiency_of_an_ideal_solar_cell_0.5_μm_thick_by_direct_absorption_percent": 0.4}, "structure": {"cell": {"a": 7.539, "b": 8.887, "c": 11.283, "alpha": 72.82, "beta": 89.54, "gamma": 79.66}, "sites": [["C", "2i", 0.0063, 0.3324, 0.1086], ["C", "2i", 0.1025, 0.8348, 0.7127], ["C", "2i", 0.138, 0.7119, 0.6578], ["C", "2i", 0.1446, 0.9848, 0.6498], ["C", "2i", 0.2142, 0.7414, 0.5423], ["C", "2i", 0.2209, 0.0117, 0.5342], ["C", "2i", 0.2332, 0.9603, 0.0118], ["C", "2i", 0.2477, 0.1736, 0.4625], ["C", "2i", 0.2578, 0.8875, 0.4799], ["C", "2i", 0.2802, 0.8178, 0.1063], ["C", "2i", 0.3231, 0.9809, 0.9013], ["C", "2i", 0.4168, 0.6956, 0.0922], ["C", "2i", 0.4598, 0.8623, 0.8842], ["C", "2i", 0.4703, 0.5433, 0.1954], ["C", "2i", 0.5051, 0.7208, 0.9807], ["H", "2i", 0.0571, 0.3195, 0.0209], ["H", "2i", 0.1058, 0.3709, 0.1577], ["H", "2i", 0.1199, 0.58, 0.9081], ["H", "2i", 0.1055, 0.5952, 0.7027], ["H", "2i", 0.1284, 0.0545, 0.0236], ["H", "2i", 0.2112, 0.8011, 0.1927], ["H", "2i", 0.1885, 0.2705, 0.5012], ["H", "2i", 0.3158, 0.9098, 0.3897], ["H", "2i", 0.3555, 0.4845, 0.2264], ["H", "2i", 0.3878, 0.3725, 0.0304], ["H", "2i", 0.4273, 0.5412, 0.8323], ["H", "2i", 0.471, 0.1202, 0.2021], ["H", "2i", 0.4761, 0.4325, 0.7238], ["O", "2i", 0.0246, 0.8223, 0.822], ["O", "2i", 0.0968, 0.1071, 0.7033], ["O", "2i", 0.1574, 0.2818, 0.8181], ["O", "2i", 0.3238, 0.202, 0.3651], ["O", "2i", 0.4004, 0.1787, 0.6953], ["S", "2i", 0.2552, 0.1539, 0.7774], ["Br", "2i", 0.2486, 0.5753, 0.4668]], "relaxed_in": "r²SCAN+rVV10", "starting_structure": "a measured one from the Crystallography Open Database"}, "ground_state": {"method": "r²SCAN+rVV10", "program": "dft", "energy_above_hull_meV_per_atom": 276, "magnetic_order": "none"}, "notes_on_the_results": {"notes": ["Every transition is moved up by 0.83 eV, which makes the least direct gap 3.43 eV, as in HSE06. The band gap in HSE06 is 3.40 eV, and without phonons nothing is absorbed between the two.", "The transition across r²SCAN+rVV10's least direct gap, at the zone-boundary point k = (0, 0.5, 0), is forbidden or nearly so: its Kane energy 2|p|²/m is under 0.01 eV. The first transition at that point whose mean Kane energy is 1 eV or more lies 1.71 eV higher.", "Direct absorption that is under 1 per μm, but can still matter in a thick piece, begins at the least direct gap of 3.43 eV.", "Some polarisation reaches 1 per μm at 3.78 eV, and each has done so by 4.03 eV. But they don't all reach it at once until 4.32 eV.", "Up to 10 eV, the mean ε₂, smoothed by 0.1 eV, has 6 peaks, of which the lowest in energy and the most prominent are 1.6 at 3.9 eV, 4.1 at 5.3 eV, 4.1 at 5.6 eV and 4.4 at 6.1 eV.", "The remaining notes are on the crystal's structure and ground state.", "Its volume ends 6% smaller than in the measured structure from which it began. The calculation leaves out thermal and zero-point expansion."]}, "run_times": {"this_property": ["HSE06 single point with band energies (70 atoms, 12 k-points, bands at 6 k-points): 58 s on 32 vCPUs (Intel Xeon).", "r²SCAN+rVV10 single point with independent-particle optics (70 atoms, 24 k-points, 287 bands, k·p interpolation between the k-points): 1.9 min on 16 vCPUs (Intel Xeon).", "r²SCAN+rVV10 single point with independent-particle optics (70 atoms, 24 k-points, 1 k-point for the optics, 98 empty bands): 61 s on 16 vCPUs (Intel Xeon).", "Together these used 78 vCPU-minutes."]}}